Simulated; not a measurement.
{"formula": "Ca2Al2Hf2O9", "space_group": "Pbcn", "property": "point defect", "of": {"defect": "N on O's site", "site": ["O", "4c", 0, 0.4816, 0.25]}, "method": {"name": "r²SCAN supercell at one k-point, searched from several starting structures in PBEsol, relaxed in VASP, given its energies by single points in our DFT code, corrected for its size, and set against HSE06's band edges", "program": "VASP 6.6.1 for the supercells' structures, with our DFT code for their energies, our DFT code for the band edges and the permittivity, and pydefect 0.10.1 for the correction", "known_error": "Twenty-four acceptors' levels were 0.26 eV from measured ones on average, and mostly too deep; formation energies were 0.5 eV off for Schottky and Frenkel pairs, nearly all in halides, and a like calculation of neutral oxygen vacancies was 0.8 eV off. All those tests but the oxygen vacancies' had VASP's energies for the supercells, and not our DFT code's. The cells weren't relaxed again in our DFT code, which would usually change the energies only slightly. A capture's relaxation and emission peak are more sensitive to that."}, "notes": ["Each charge's spin was chosen at a k-point that splits degenerate levels, and in PBEsol unless another came close there, so a higher one may be the true one. Only the nearest neighbours are listed, so longer bonds may be left out. HSE06 often makes so wide a gap too narrow, by a few tenths of an eV or, in the widest, by over 2 eV, so levels may lie further from one edge or both than is given, and one just inside the true gap may be missed. The edges' error also passes into the formation energies of charged states, and of those with a shallow or localised carrier.", "The remaining notes are on the crystal's structure and ground state.", "The gap in r²SCAN is typically 20 to 30% too narrow, by our tests."], "values": {"host_band_gap_eV": 6.84, "stable_charges": [1, 0, -1], "transition_levels": [{"charges": "+1/0", "above_valence_band_eV": 1.52, "below_conduction_band_eV": 5.32}, {"charges": "0/-1", "above_valence_band_eV": 2.44, "below_conduction_band_eV": 4.41}], "formation_energy_with_fermi_level_at_valence_band_top_eV": {"+1": null, "0": 2.45, "-1": 4.89}, "formation_energy_with_fermi_level_in_mid_gap_eV": 1.47, "growth_for_these_energies": {"favours_the_defect": "most", "chemical_potentials_from_elements_at_0_K_eV": {"N": -1.03, "O": -4.08}, "in_equilibrium_with": ["N₂ gas at 1000 K and 1 bar", "solid CaHfO₃ from the Materials Project", "solid AlN from the Materials Project"]}, "unpaired_electrons": {"+1": null, "0": 1, "-1": 0}, "capture_of_a_carrier": {"charge_before": 0, "captures": "electron", "zero_phonon_line_eV": 4.41, "relaxation_energy_eV": null, "mean_phonon_energy_meV": null, "huang_rhys_factor": null, "classical_barrier_to_nonradiative_capture_eV": null, "emission_peak_if_radiative_eV": null, "emission_width_at_300_K_eV": null}}, "structure": {"cell": {"a": 9.074, "b": 5.53, "c": 14.904}, "sites": [["Ca", "8d", 0.0643, 0.1392, 0.1442], ["Al", "8d", 0.1586, 0.3073, 0.528], ["Hf", "8d", 0.1537, 0.3587, 0.8326], ["O", "4c", 0, 0.4816, 0.25], ["O", "8d", 0.0125, 0.2318, 0.9266], ["O", "8d", 0.1636, 0.3108, 0.4095], ["O", "8d", 0.1645, 0.0309, 0.7724], ["O", "8d", 0.2279, 0.4227, 0.0723]], "relaxed_in": "r²SCAN", "starting_structure": "a guess, made by putting other elements into another crystal's structure, and relaxing or resizing it with learned potentials"}, "ground_state": {"method": "r²SCAN", "program": "our DFT code", "energy_above_hull_meV_per_atom": 0, "magnetic_order": "none"}, "notes_on_the_results": {"notes": ["Charges from +1 to −1 were calculated, in a supercell of 120 atoms whose images lie 10.6 Å apart. There, at one mean-value k-point, away from Γ, VASP relaxed twelve defect structures with PBEsol, and then, with r²SCAN, the best at each charge that the defect held. A relaxation stops, often at its first step in the second functional, once it is predicted to gain under 4 meV more in the first or 8 meV in the second, and that gain is counted. One that runs out of steps may have up to 50 meV left. The size correction (after Kumagai and Oba) uses a static permittivity of 10.1 to 13.8 by axis. Of three sites it is on the one that is lowest at a charge of −1, by 0.36 and 0.59 eV in PBEsol. Its other charges were started only there, and on another site its levels may differ. Of the five sites that O has, only three were calculated.", "Aligned by the mean electrostatic potential, HSE06's valence-band top lies 0.75 eV below r²SCAN's, and its conduction-band bottom 0.37 eV above r²SCAN's, whose gap is 5.72 eV with the supercell's settings. These values leave out spin–orbit coupling, which hardly changes the ground state's gap. Unless it is said below, a deep level stays put while those edges move, so its depth changes by that edge's shift.", "The formation energies and levels are from single points in our DFT code with r²SCAN, at the same k-point, on the structures that VASP relaxed: the perfect cell's and the defect's at charges of +1, 0 and −1. The elements' energies are our DFT code's too, as the chemical potentials are. The structures, the spins, the orbitals that decide which states count and the relaxation that follows a capture are VASP's. So are r²SCAN's own gap and band edges above, and the energy by which the perfect crystal traps a carrier, which therefore compares only roughly with the energies here.", "At a charge of −1, it has 2 Hf at 2.00 Å and 1 Ca at 2.46 Å, where O had 2 Hf at 2.06 Å and 1 Ca at 2.53 Å. At a charge of 0, with one unpaired electron and 77% of the atoms' spin on one N, it has 2 Hf at 2.12 Å and 2 Ca at 2.56 Å, where O had 2 Hf at 2.06 Å and 2 Ca at 2.53 Å. At a charge of +1, with two unpaired electrons and 77% of the atoms' spin on one N, it has 2 Hf at 2.26 Å, where O had 2 Hf at 2.06 Å.", "At a charge of 0 the defect can capture an electron from the conduction-band bottom, which frees 4.41 eV. The energy that the atoms then give to phonons is too sensitive to the small forces that were left on the initial structure, so it isn't given, and nor is what follows from it. Any error in HSE06's gap passes into these energies. The electron is taken from its band's edge, though by this method it first traps itself in this crystal, by 0.68 eV, which would lower the zero-phonon line by as much.", "N₂ and O₂ are taken as no richer than at 1000 K and 1 bar, and all else is at 0 K. With the Fermi level less than 1.96 eV below the conduction-band bottom its energy is below zero, so it would form until it had pushed the Fermi level back.", "With two or more holes, this defect may have a lower structure than the search found, since the atoms around it can then bond or move in more ways than were tried. So the values that this is likeliest to change aren't given, and the others are for the structures that were found."]}, "run_times": {"this_property": ["Our DFT code, HSE06 single point with band energies (60 atoms, 8 k-points, bands at 2 k-points): 2.5 min on 32 vCPUs (AMD EPYC).", "Our DFT code, r²SCAN single point with band energies (60 atoms, 30 k-points, bands at 4 k-points): 24 s on 16 vCPUs (Intel Xeon).", "Our DFT code, r²SCAN DFPT Γ-point phonons, permittivity and Born charges with their ground state (60 atoms, 12 k-points, further k-points of its own for the field's response): 6.5 min on 16 vCPUs (Intel Xeon).", "pydefect, finite-size charge corrections, 13 runs: 2 to 3 s each on 4 vCPUs (Intel Xeon), summing to 30 s.", "Our DFT code, r²SCAN single point, 4 runs (120 atoms, 1 k-point): from 2.0 min (charged cell) to 6.2 min (spin-polarised, charged cell) on 4 vCPUs (Intel Xeon), summing to 16 min.", "Its runs, timed or not, include those on the perfect crystal, and any on an element, but not those behind its hull of competing phases."]}}